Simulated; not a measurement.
{"formula": "CoMnO4", "space_group": "C2/c", "property": "relaxed structure and formation energy", "method": {"name": "r²SCAN+U (U = 2.3 eV on Co and 1.7 eV on Mn)", "program": "dft", "known_error": "On oxides and halides with a U in our tests, it missed measured formation enthalpies by 0.03 eV per atom and volumes by 1% on average. Its competing phases and elements may have used any of our builds. Put on one zero, their energies agreed within 0.13 meV per atom in nine of ten, but about one magnetic run in fifty ended in another state."}, "notes": ["A learned potential took the relaxation's first steps, and DFT finished it. No distortion of lower symmetry was looked for, except any that an order of spins or orbitals brings, so the crystal may be unstable against one.", "The hull is built from a list of measured and predicted phases of these elements, in the same method. Most of those were relaxed by a learned potential and then loosely by DFT, which in a few left the potential's cell as it was.", "The energies of the metals with a U, and of O₂, F₂ and Cl₂, each have a shift that is fitted to measured formation enthalpies.", "A label such as O1 counts that element's sites, in the structure's order.", "The formation energy is relative to Co's fitted energy, Mn's fitted energy and O₂'s fitted energy.", "Its gap is called direct or indirect in the zone of the magnetic cell, which is twice as large as the crystal's primitive cell and folds its bands.", "In our tests on oxides, the gap in r²SCAN with a U missed measured ones by 0.5 eV on average, and was about as often too wide as too narrow.", "r²SCAN+U can choose the wrong magnetic order, or give one to a crystal that really has none.", "With a U, an order of the d orbitals can distort a crystal far more than it really does."], "caution": "Some of these results are doubtful; see the notes after them.", "values": {"formation_energy_eV_per_atom": -1.274, "energy_above_hull_meV_per_atom": 152, "band_gap_eV": 1.61, "gap_is_direct": false, "least_direct_gap_eV": 1.69, "density_g_per_cm3": 4.66, "volume_Å3_per_atom": 10.56, "magnetic_order": "antiferromagnetic", "kind_of_order_is_decided_in_this_method": true, "net_moment_μB_per_formula_unit": 0.0, "dimensions_of_bonding": 3, "is_polar": false, "nearest_neighbours_Å": {"Co–O": 1.85, "Mn–O": 1.9}, "neighbours": {"Co": "6 O (2 at 1.85, 2 at 1.87 and 2 at 1.91 Å) [CoO₆ octahedron, angles 83 to 97°]", "Mn": "6 O (2 at 1.90 and 4 at 1.91 Å) [MnO₆ octahedron, angles 82 to 98°]", "O1": "1 Co at 1.87 Å and 2 Mn at 1.91 Å", "O2": "2 Co at 1.85 and 1.91 Å and 1 Mn at 1.90 Å"}, "shortest_distances_of_other_pairs_Å": {"Co–Mn": 2.8, "Co–Co": 2.81, "Mn–Mn": 2.85}, "lowest_mixture_of_other_formulas": [{"formula": "MnO2", "space_group": "P4_2/mnm", "share_of_atoms": 0.5, "formation_energy_eV_per_atom": -1.836, "structure_is_from": "the Materials Project"}, {"formula": "Co3O4", "space_group": "Fd-3m", "share_of_atoms": 0.389, "formation_energy_eV_per_atom": -1.309, "structure_is_from": "the Materials Project"}, {"formula": "O2", "share_of_atoms": 0.111}], "energy_above_that_mixture_meV_per_atom": 152}, "structure": {"cell": {"a": 7.929, "b": 7.902, "c": 5.622, "beta": 133.99}, "sites": [["Co", "4a", 0, 0, 0], ["Mn", "4c", 0.25, 0.25, 0], ["O", "8f", 0.0044, 0.2358, 0.5301], ["O", "8f", 0.2183, 0.0111, 0.9699]], "relaxed_in": "r²SCAN+U (U = 2.3 eV on Co and 1.7 eV on Mn)", "before_relaxation": {"source": "a calculated one from the Materials Project", "space_group": "Imma", "cell": {"a": 5.654, "b": 5.87, "c": 8.069}, "sites": [["Co", "4c", 0.25, 0.25, 0.25], ["Mn", "4a", 0, 0, 0], ["O", "8h", 0, 0.0348, 0.2392], ["O", "8i", 0.2242, 0.25, 0.0162]]}}, "notes_on_the_results": {"notes": ["The crystal's relaxation began in space group Imma with 12 atoms in the primitive cell, and didn't keep that symmetry.", "Through its 6 O, Co shares edges with 2 Co and 4 Mn. Through its 6 O, Mn shares edges with 4 Co and 2 Mn.", "Another structure of this formula, one from the Materials Project in space group Cmmm, lies 48 meV per atom below the crystal. That structure has a formation energy of −1.322 eV per atom and 9.0 Å³ per atom, and is listed with 12 atoms in its primitive cell. On its own mesh of k-points, that structure's gap is zero in r²SCAN+U (a full calculation may find another magnetic order, and a gap that differs by about 1 eV).", "Occupations of the d shells' natural orbitals, out of 1 for each spin, with U = 2.3 eV on Co and 1.7 eV on Mn: Co, majority 1.00, 0.99 × 2, 0.56, 0.55 and minority 0.99 × 2, 0.51, 0.34, 0.16; Mn, majority 0.99 × 3, 0.51, 0.50 and minority 0.34, 0.32, 0.13, 0.11, 0.10.", "The electrons with a U may settle in several states, and this is the lowest that a search found in this cell. The orbitals with a U have less symmetry than the starting structure, and the atoms were free to follow."]}, "run_times": {"relaxation_and_ground_state": ["The learned potential PET-OMat, first guess at the structure, which DFT may not use (12 atoms): 8 s on 4 vCPUs (AMD EPYC).", "r²SCAN+U single point, 26 runs: from 17 s (12 atoms, 4×4×4 k-mesh, light settings) to 1.8 min (24 atoms, 32 k-points, spin-polarised, light settings) on 4 vCPUs (Intel Xeon), summing to 24 min.", "r²SCAN+U single point, 7 runs (spin-polarised): from 12 s (12 atoms, 192 k-points, light settings) to 78 s (24 atoms, 96 k-points, light settings) on 16 vCPUs, summing to 3.4 min.", "r²SCAN+U search for the lowest filling of the orbitals, 4 runs (spin-polarised, light settings): from 2.1 min to 8.4 min (both of those: 12 atoms, 3×3×3 k-mesh) on 4 vCPUs (Intel Xeon), summing to 24 min.", "r²SCAN+U relaxation (12 atoms, 4×4×4 k-mesh, spin-polarised, 11 steps): 82 s on 4 vCPUs (Intel Xeon).", "r²SCAN+U relaxation, 5 runs (spin-polarised): from 6 s (12 atoms, 4×4×4 k-mesh, 6 steps) to 37 s (12 atoms, 300 k-points, 2 steps) on 16 vCPUs, summing to 2.1 min.", "r²SCAN+U single point with band energies, 3 runs (24 atoms, 150 k-points, spin-polarised): from 23 s (bands at 17 k-points) to 38 s (bands at 88 k-points) on 16 vCPUs, summing to 93 s.", "Together these used 5.2 vCPU-hours."]}}